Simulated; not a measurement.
{"formula": "CaZnSn", "space_group": "P6_3mc", "property": "Seebeck coefficient against doping and temperature", "of": {"carriers": "holes"}, "method": {"name": "Boltzmann equation at a constant relaxation time, on HSE06's bands with spin–orbit coupling, as our own script fitted them to its levels and r²SCAN's", "program": "The DFT code and BoltzTraP2 26.3.1", "known_error": "In our tests on five undoped semimetals at 300 K, it had the wrong sign in two, and missed the measured coefficients by 8 to 79 μV/K, while it gave another, Fe₂VAl, a false gap of about 1 eV. In later tests with the DFT code on ScAs and WSi₂, whose bands overlap by over 1 eV, it had the right signs, and missed their small coefficients by up to 7 μV/K. Our only test on a doped crystal whose bands overlap by over 0.1 eV in r²SCAN was Cu₃SbSe₄, which is really a semiconductor, and there it missed measured coefficients by up to 370 μV/K."}, "notes": ["BoltzTraP2 interpolated the bands from 658 k-points that symmetry leaves distinct, and misses further points near the edges by about 4 meV.", "Each mass is that of one parabolic band with as many holes and the same conductivity or Seebeck coefficient. Those are of the holes alone, and count the undoped crystal's own among them.", "The values without an axis are for grains of all orientations side by side.", "While one sign of carrier conducts, the coefficient depends on how the relaxation time changes with energy, and not on its length. The second set of values has scattering in proportion to the density of states, which in doped crystals missed measurements by more, nearly always falling short, and sometimes had the wrong sign. Among undoped semimetals it had the measured sign in CoSi, NbP, NbAs, TaAs and ScAs, but on r²SCAN's bands not in Fe₂VAl.", "Doping only moves the Fermi level in the static crystal's bands, which is crude at 10²¹ per cm³. Phonon drag and polarons are left out, and whether the crystal can be so doped or so heated isn't calculated."], "caution": "Some of these results are doubtful; see the notes after them.", "structure": {"cell": {"a": 4.644, "c": 7.579}, "sites": [["Ca", "2a", 0, 0, 0], ["Zn", "2b", "1/3", "2/3", 0.1882], ["Sn", "2b", "1/3", "2/3", 0.7802]], "relaxed_in": "r²SCAN", "starting_structure": "a measured one from the Crystallography Open Database"}, "values": {"seebeck_coefficient_microvolt_per_K": null}, "ground_state": {"method": "r²SCAN", "program": "dft", "energy_above_hull_meV_per_atom": 0, "magnetic_order": "none"}, "notes_on_the_results": {"notes": ["The fit to HSE06's levels misses by more than our check allows. So the figures are only a guide, and aren't counted as this crystal's values.", "The bands are r²SCAN's, corrected by a fit to HSE06's own levels at 72 k-points. Near the edges the fit misses a point that is left out of it by about 38 meV, on average.", "The bands have an overlap of 0.76 eV, against an overlap of 0.63 eV in r²SCAN with spin–orbit coupling. A narrow gap or an overlap can change much with the method, and these results with it.", "Within 0.3 eV of their top, the valence bands have maxima at Γ (one valley). Near the valence band's top the fit misses one of HSE06's own levels by 72 meV, so a valley there may be only the fit's, and the holes' masses and coefficients may be well off.", "If the real crystal has a gap, even HSE06 may leave it too narrow or closed, since the structure was relaxed without one, which can move the bonds that set it.", "The undoped crystal's own electrons and holes change the coefficient by 10 μV/K or more up to 10²⁰ per cm³ at 300 K, up to 10²⁰ at 600 K and up to 10²⁰ at 900 K, and the second set's often at heavier doping and lower temperature too. Those values, of which some even have their sign reversed, hang on the overlap, and on giving electrons and holes the same relaxation time.", "The undoped values hang on the overlap, and the coefficient above all on the assumption that electrons and holes have the same relaxation time. At 900 K the two sets disagree even in its sign, so the bands alone don't settle it.", "The highest power factor is sought among the dopings of 10¹⁷ to 10²¹ per cm³ that give the coefficient the carriers' own sign, and leave the Fermi level within 0.5 eV of the overlap. At 600 and 900 K it is still rising at one of those limits. At 300, 600 and 900 K its coefficient is under 100 μV/K in size, so the carriers' own conduction of heat would leave a poor thermoelectric."]}, "run_times": {"this_property": ["r²SCAN+SOC single point with band energies, 10 runs (6 atoms, 486 k-points): from 12 s (bands at 5 k-points) to 36 s (bands at 123 k-points) on 16 vCPUs (AMD EPYC), summing to 4.0 min.", "Gaussian-process model of a hybrid's correction to the bands, 5 runs: 2 to 3 s each on 4 vCPUs, summing to 11 s.", "HSE06+SOC single point with band energies, 4 runs (6 atoms, 48 k-points, light settings): from 4.8 min (bands at 15 k-points) to 6.2 min (bands at 19 k-points) on 16 vCPUs (AMD EPYC), summing to 22 min.", "BoltzTraP2, band interpolation and Boltzmann transport (6 atoms, 16 bands, 658 irreducible k-points): 41 s on 4 vCPUs (Intel Xeon).", "BoltzTraP2, band interpolation and search for valleys (6 atoms, 16 bands, 658 irreducible k-points): 35 s on 4 vCPUs (Intel Xeon).", "Together these used 7.0 vCPU-hours."]}}